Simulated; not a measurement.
{"material": "amorphous Si₅₄Al₂₆La₁₄B₆ oxynitride with 45% N", "nominal_atomic_percent": {"Al": 10.63, "B": 2.45, "La": 5.73, "N": 26.59, "O": 32.5, "Si": 22.09}, "how_its_cells_were_made": "The learned potential PET-MAD-S 1.6 cooled 6 melts of about 101 atoms (starting temperature 4000 to 4300 K) at 110 to 120 K/ps, with its pressure corrected to DFT's, to 45% of their starting temperature, and then to 300 K in a few ps. VASP, in r²SCAN+rVV10 without spin, then relaxed each glass's atoms and volume at 0 K. Springs kept the hot anions from pairing. So fast a quench leaves more disorder than a real glass has, and the composition may really crystallise or unmix.", "cell": "Number 4 of 6. One cell's values scatter about the glass's.", "atoms_in_the_cell": {"Al": 10, "B": 3, "La": 6, "N": 27, "O": 32, "Si": 22}, "structure": {"method": "A learned potential's quench, last relaxed in r²SCAN+rVV10 by our DFT code.", "cubic_cell_side_angstrom": 10.728, "positions_angstrom": {"Al": [[9.55, 6.6, 4.8], [1.88, 7.86, 2.05], [5.8, 1.55, 3.13], [8.71, 0.79, 2.42], [3.59, 8.46, 4.67], [4.23, 2.02, 9.05], [10.4, 4.0, 4.59], [10.49, 1.22, 5.44], [3.86, 4.57, 8.17], [5.52, 1.97, 6.52]], "B": [[7.64, 0.14, 7.39], [4.72, 10.08, 2.43], [4.06, 2.89, 4.55]], "La": [[6.92, 9.1, 4.46], [2.18, 0.79, 3.32], [4.25, 9.32, 10.16], [7.49, 4.34, 1.24], [8.01, 7.3, 8.54], [1.03, 6.46, 7.67]], "N": [[5.31, 3.3, 8.04], [10.31, 4.27, 0.97], [4.35, 0.71, 2.13], [5.46, 7.46, 8.77], [6.8, 5.28, 9.66], [0.26, 5.59, 5.47], [9.16, 5.19, 3.52], [8.66, 8.67, 10.35], [7.87, 9.55, 6.72], [1.29, 5.63, 9.88], [0.82, 3.36, 3.18], [5.4, 0.9, 10.12], [3.97, 5.28, 9.84], [10.39, 8.51, 7.72], [5.16, 9.13, 1.5], [10.11, 0.31, 3.88], [5.13, 2.05, 4.73], [9.77, 8.44, 4.92], [10.49, 10.71, 9.64], [0.55, 1.23, 1.35], [0.74, 6.59, 2.92], [7.27, 1.37, 6.65], [7.77, 0.2, 8.83], [9.7, 2.78, 5.71], [3.85, 1.09, 7.3], [9.69, 6.58, 0.89], [8.19, 0.55, 0.58]], "O": [[7.3, 3.76, 5.27], [3.58, 2.49, 10.65], [7.85, 6.35, 5.34], [2.74, 7.32, 0.57], [4.93, 7.96, 5.86], [0.46, 8.98, 0.77], [9.06, 2.53, 2.35], [9.29, 8.92, 2.4], [6.47, 4.84, 3.16], [2.17, 7.49, 5.27], [1.26, 9.22, 3.15], [2.39, 10.43, 0.07], [10.25, 0.01, 6.74], [3.41, 3.38, 5.69], [5.47, 6.61, 0.84], [3.53, 8.86, 7.74], [7.19, 0.51, 3.28], [4.61, 9.77, 3.8], [1.76, 10.51, 7.97], [7.31, 2.77, 9.94], [6.21, 7.38, 3.27], [3.58, 6.11, 7.28], [8.03, 3.81, 7.68], [9.67, 5.72, 8.99], [5.88, 2.56, 1.6], [1.51, 1.64, 5.8], [2.65, 5.21, 4.11], [2.56, 3.29, 8.02], [3.48, 3.04, 3.28], [2.81, 9.97, 5.46], [2.61, 4.78, 1.46], [3.55, 7.59, 2.96]], "Si": [[3.03, 10.28, 7.01], [1.5, 6.27, 4.48], [6.83, 3.84, 8.76], [4.48, 7.51, 7.36], [7.1, 1.15, 10.12], [2.67, 2.34, 6.7], [0.82, 10.66, 0.28], [5.39, 6.16, 9.96], [9.66, 8.27, 0.89], [0.23, 10.06, 8.16], [10.38, 9.39, 3.6], [7.51, 5.06, 4.33], [2.66, 5.71, 0.09], [10.44, 5.48, 10.4], [5.09, 7.58, 2.15], [10.24, 5.61, 2.2], [10.61, 2.74, 1.8], [9.49, 9.21, 6.42], [4.7, 1.7, 0.78], [8.83, 10.31, 10.05], [8.15, 2.84, 6.34], [2.34, 4.17, 2.92]]}}, "density": {"method": "The volume that VASP's r²SCAN+rVV10 gave after the learned potential's quench.", "known_error": "It was 4% from the measured density (root mean square) in 45 oxide glasses and dense films.", "g_per_cm3": 3.56}, "thermal_conductivity": {"method": "Calculated by the harmonic theory of Allen and Feldman, in r²SCAN+rVV10 without spin, by our plane-wave PAW DFT code. That relaxed the cell's atoms again at its volume, to 0.003 eV/Å, and found its force constants by perturbation theory, at 500 eV and Γ. They were interpolated to 4×4×4 wavevectors, with the long-ranged forces of the Born charges. A mode's diffusivity sums its couplings to the others by the heat flux, and we gave that sum's delta function a Gaussian's standard deviation of 1.6 meV, which is four spacings of the lower half of the modes. The modes have Bose–Einstein statistics, and the structure is frozen at every temperature. Anharmonicity, the long free paths of sound waves, any electrons' heat and a film's interfaces are left out.", "known_error": "It usually reads low, and it failed its check on films. For about 55 bulk oxide glasses at room temperature, it gave a median 0.8 of the measured value, and 0.65 to 1.1 for eight in ten. About a quarter of those were measured as diffusivities, which we multiplied by our own heat capacities. For 19 oxide and nitride films the median was 0.8 too, but that range was 0.5 to 1.6, and it predicted the changes between one laboratory's films no better than assuming none. In–Zn and In–Ga–Zn oxides read 0.45 to 0.75, and no oxide of Hf or Zr could be checked. Other temperatures are nearly unchecked, and the cold values can be much lower still, as Si₃N₄'s was at 100 K.", "at_300_k_w_per_m_k": 0.912, "along_x_y_and_z_at_300_k_w_per_m_k": [0.742, 0.978, 1.02], "by_temperature_w_per_m_k": {"100 K": 0.385, "150 K": 0.578, "200 K": 0.724, "250 K": 0.831, "300 K": 0.912, "400 K": 1.02, "500 K": 1.08, "600 K": 1.13}}, "dielectric_response": {"method": "Perturbation theory in r²SCAN+rVV10 by our DFT code, on a shifted 2×2×2 mesh, with the ions' part from the harmonic modes at Γ. One soft mode can dominate that part in a cell.", "known_error": "These weren't themselves checked against measurements. In 356 oxide cells both constants were a median 2% above those of a method in VASP, whose static constant erred by about 25% against measured oxides. That one was 1.6 to 1.8 times too high for five of nine films with much La or Zr, and only 0.4 to 0.6 of the four highest measured constants, those of Nb₂O₅, SrTa₂O₆, LaLuO₃ and a bismuth borate.", "electronic_dielectric_constant": 3.49, "static_dielectric_constant": 10.7, "mean_born_charges_e": {"Al": 2.78, "B": 1.99, "La": 3.97, "N": -2.35, "O": -1.98, "Si": 3.15}}, "run_times": ["r²SCAN+rVV10 relaxation, perturbation theory with a field and Allen–Feldman sums in our DFT code (100 atoms): 397 s on 16 vCPUs (AMD EPYC)."]}